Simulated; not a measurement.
{"formula": "HgS2O7", "space_group": "P2_1/c", "property": "relaxed structure and formation energy", "method": {"name": "r²SCAN", "program": "dft", "known_error": "On oxides and halides in our tests, it missed measured formation enthalpies by 0.07 eV per atom and volumes by 1% on average. Its competing phases and elements may have used any of our builds. Put on one zero, their energies agreed within 0.13 meV per atom in nine of ten, but about one magnetic run in fifty ended in another state."}, "notes": ["A learned potential took the relaxation's first steps, and DFT finished it. No distortion of lower symmetry was looked for, except any that an order of spins or orbitals brings, so the crystal may be unstable against one.", "The values with spin–orbit coupling rest on a further run, with no atom moved. All the others leave it out.", "The hull is built from a list of measured and predicted phases of these elements, in the same method. Most of those were relaxed by a learned potential and then loosely by DFT, which in a few left the potential's cell as it was.", "A label such as S1 counts that element's sites, in the structure's order.", "Our list of phases has no other structure of this formula, so none was compared.", "The gap in r²SCAN is typically 20 to 30% too narrow, by our tests."], "values": {"formation_energy_eV_per_atom": -1.154, "energy_above_hull_meV_per_atom": 0, "cohesive_energy_eV_per_atom": 3.78, "band_gap_eV": 3.36, "gap_is_direct": false, "least_direct_gap_eV": 3.44, "density_g_per_cm3": 4.44, "volume_Å3_per_atom": 14.09, "magnetic_order": "none", "formation_energy_with_spin_orbit_eV_per_atom": -1.148, "band_gap_with_spin_orbit_eV": 3.33, "least_direct_gap_with_spin_orbit_eV": 3.41, "dimensions_of_bonding": 3, "is_polar": false, "nearest_neighbours_Å": {"S–O": 1.45, "Hg–O": 2.29}, "neighbours": {"Hg": "6 O at 2.29 to 2.41 Å [HgO₆ octahedron, angles 84 to 96°]", "S1 and S2": "4 O (3 at 1.45 to 1.46 and 1 at 1.63 to 1.64 Å)", "O1, O2, O3, O4, O6 and O7": "1 S at 1.45 to 1.46 Å and 1 Hg at 2.29 to 2.41 Å (S–O–Hg 124 to 140°)", "O5": "2 S at 1.63 and 1.64 Å (122° apart)"}, "lowest_mixture_of_other_formulas": [{"formula": "HgSO4", "space_group": "Pmn2_1", "share_of_atoms": 0.6, "formation_energy_eV_per_atom": -1.135, "structure_is_from": "the Materials Project"}, {"formula": "SO3", "space_group": "P2_1/c", "share_of_atoms": 0.4, "formation_energy_eV_per_atom": -1.117, "structure_is_from": "the Materials Project"}], "energy_above_that_mixture_meV_per_atom": -26}, "structure": {"cell": {"a": 5.225, "b": 13.029, "c": 9.611, "beta": 120.54}, "sites": [["Hg", "4e", 0.1398, 0.1573, 0.326], ["S", "4e", 0.2647, 0.6777, 0.5944], ["S", "4e", 0.3632, 0.0196, 0.6915], ["O", "4e", 0.0176, 0.1687, 0.0547], ["O", "4e", 0.2049, 0.5159, 0.2699], ["O", "4e", 0.2233, 0.1068, 0.5853], ["O", "4e", 0.2467, 0.7383, 0.7168], ["O", "4e", 0.3161, 0.5598, 0.6614], ["O", "4e", 0.4504, 0.5615, 0.1202], ["O", "4e", 0.4821, 0.2023, 0.9225]], "relaxed_in": "r²SCAN", "before_relaxation": {"source": "a calculated one from the Materials Project", "space_group": "P2_1/c", "cell": {"a": 5.21, "b": 12.99, "c": 9.58, "beta": 120.52}, "sites": [["Hg", "4e", 0.1462, 0.1571, 0.3286], ["S", "4e", 0.2581, 0.6767, 0.591], ["S", "4e", 0.3597, 0.021, 0.6922], ["O", "4e", 0.0247, 0.1662, 0.0571], ["O", "4e", 0.197, 0.5135, 0.2685], ["O", "4e", 0.2271, 0.1097, 0.5883], ["O", "4e", 0.2395, 0.7364, 0.7138], ["O", "4e", 0.3176, 0.5587, 0.659], ["O", "4e", 0.442, 0.5602, 0.1192], ["O", "4e", 0.4922, 0.2031, 0.9279]]}}, "notes_on_the_results": {"notes": ["Through its 6 O, Hg shares corners with 6 S. Through its 4 O, each S shares corners with 3 Hg and 1 S (S–O–S 122°).", "The formation energy is relative to solid Hg, orthorhombic S₈ and O₂ molecules.", "The relaxed crystal is itself among the listed phases, one from the Materials Project, and the Materials Project or the COD lists a sample in its space group.", "No moments survive from a start with parallel spins.", "The band gap is indirect, from a point near k = (0.29, 0, −0.24) to Γ. The least direct gap lies at Γ. Here k is in the reciprocal axes of the conventional cell."]}, "run_times": {"relaxation_and_ground_state": ["The learned potential PET-MAD, first guess at the structure, which DFT may not use (40 atoms): 13 s on 4 vCPUs (Intel Xeon).", "r²SCAN single point, 2 runs (40 atoms): 14 s (72 k-points) and 16 s (24 k-points, spin-polarised) on 16 vCPUs (AMD EPYC).", "r²SCAN single point (40 atoms, 12 k-points): 17 s on 4 vCPUs (AMD EPYC).", "r²SCAN relaxation (40 atoms, 24 k-points, 8 steps): 28 s on 16 vCPUs (AMD EPYC).", "r²SCAN single point with band energies, 3 runs (40 atoms, 24 k-points): from 12 s (bands at 15 k-points) to 27 s (bands at 56 k-points) on 16 vCPUs (AMD EPYC), summing to 51 s.", "r²SCAN+SOC single point with band energies (40 atoms, 12 k-points, bands at 13 k-points): 35 s on 16 vCPUs (AMD EPYC).", "Together these used 40 vCPU-minutes."]}}